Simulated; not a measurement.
{"formula": "AlP", "space_group": "F-43m", "property": "the elastic constants, and the bulk, shear and Young's moduli", "method": {"name": "small strains, starting from the crystal as relaxed in rVV10", "program": "VASP 6.6.1", "run_in": "rVV10", "as_run": ["VASP strained the relaxed crystal, in rVV10."], "in_general": "The cell is strained slightly along each independent direction, its atoms are relaxed, and the elastic constants are read from the stresses, in the ground state's own method and magnetic order. The moduli are Hill's means for a dense polycrystal at 0 K. They say how a perfect crystal gives at first, and nothing of when it yields or breaks. Our DFT code, VASP or ABINIT gives the forces and stresses, and our own scripts fit the constants to them. Outside our DFT code they also relax the atoms, and they correct VASP's stress for its cutoff."}, "notes": ["VASP strained the relaxed crystal, in rVV10."], "structure": {"cell": {"a": 5.52}, "sites": [["Al", "4a", 0, 0, 0], ["P", "4c", 0.25, 0.25, 0.25]], "relaxed_in": "rVV10", "starting_structure": "a measured one from the Crystallography Open Database"}, "values": {"bulk_modulus_in_GPa": 81, "shear_modulus_in_GPa": 48, "Young's_modulus_in_GPa": 121}, "notes_on_the_results": {"notes": ["Elastic constants in GPa (atoms relaxed under strains of about 1%): C₁₁ = 125, C₁₂ = 59.6, C₄₄ = 62.3.", "A polycrystal, by Hill's mean: bulk modulus 81.4 GPa, shear modulus 48.1 GPa, Young's modulus 121 GPa, Poisson's ratio 0.25."]}, "run_times": {"this_calculation": ["The learned potential PET-OMat, finite-difference Hessian to precondition DFT's relaxation, 2 runs (2 atoms): 7 to 8 s each on 4 vCPUs (AMD EPYC).", "VASP, rVV10 relaxation in a fixed cell for the elastic constants, 2 runs (2 atoms, 432 k-points, 2 steps): 14 to 17 s each on 16 vCPUs (AMD EPYC).", "Together these used 9.3 vCPU-minutes."]}}